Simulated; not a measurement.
{"formula": "PdAg2Au9", "space_group": "P4/mmm", "property": "relaxed structure and formation energy", "method": {"name": "r²SCAN", "program": "dft", "known_error": "On alloys and other crystals with few anions or none in our tests, it missed measured formation enthalpies by 0.05 eV per atom and volumes by 1.5% on average. Its competing phases and elements may have used any of our builds. Put on one zero, their energies agreed within 0.13 meV per atom in nine of ten, but about one magnetic run in fifty ended in another state."}, "notes": ["A learned potential took the relaxation's first steps, and DFT finished it. No distortion of lower symmetry was looked for, except any that an order of spins or orbitals brings, so the crystal may be unstable against one.", "The values with spin–orbit coupling rest on a further run, with no atom moved. All the others leave it out.", "The hull is built from a list of measured and predicted phases of these elements, in the same method. Most of those were relaxed by a learned potential and then loosely by DFT, which in a few left the potential's cell as it was.", "In our tests the cohesive energies of 22 transition metals missed by 0.4 eV per atom on average, and a compound carries its elements' errors in proportion.", "The states at the Fermi level are averaged over about 0.1 eV.", "A label such as Au1 counts that element's sites, in the structure's order.", "The formation energy is relative to fcc Pd (ferromagnetic in r²SCAN, unlike the real metal; the moments lower that metal by about 10 meV per Pd atom), fcc Ag and fcc Au.", "Our list of phases has no other structure of this formula, so none was compared."], "structure": {"cell": {"a": 4.112, "c": 12.227}, "sites": [["Pd", "1a", 0, 0, 0], ["Ag", "2g", 0, 0, 0.3309], ["Au", "1c", 0.5, 0.5, 0], ["Au", "2e", 0, 0.5, 0.5], ["Au", "2h", 0.5, 0.5, 0.3315], ["Au", "4i", 0, 0.5, 0.1634]], "relaxed_in": "r²SCAN", "before_relaxation": {"source": "a calculated one from the Alexandria database", "space_group": "P4/mmm", "cell": {"a": 4.202, "c": 12.044}, "sites": [["Pd", "1a", 0, 0, 0], ["Ag", "2g", 0, 0, 0.3315], ["Au", "1c", 0.5, 0.5, 0], ["Au", "2e", 0, 0.5, 0.5], ["Au", "2h", 0.5, 0.5, 0.3317], ["Au", "4i", 0, 0.5, 0.1637]]}}, "values": {"formation_energy_eV_per_atom": -0.072, "energy_above_hull_meV_per_atom": 0, "cohesive_energy_eV_per_atom": 3.46, "band_gap_eV": 0.0, "states_at_fermi_level_per_eV_per_atom": 0.24, "unenhanced_sommerfeld_coefficient_mJ_per_K2_per_mol_of_atoms": 0.56, "density_g_per_cm3": 16.82, "volume_Å3_per_atom": 17.23, "magnetic_order": "none", "formation_energy_with_spin_orbit_eV_per_atom": -0.073, "band_gap_with_spin_orbit_eV": 0.0, "states_at_fermi_level_with_spin_orbit_per_eV_per_atom": 0.25, "dimensions_of_bonding": 3, "is_polar": false, "nearest_neighbours_Å": {"Au–Au": 2.87, "Pd–Au": 2.87, "Ag–Au": 2.9}, "neighbours": {"Pd": "12 Au (8 at 2.87 and 4 at 2.91 Å) [cuboctahedron]", "Ag": "12 Au (4 at 2.90, 4 at 2.91 and 4 at 2.92 Å) [cuboctahedron]", "Au1": "8 Au at 2.87 Å and 4 Pd at 2.91 Å [cuboctahedron]", "Au2": "8 Au at 2.91 Å and 4 Ag at 2.92 Å [cuboctahedron]", "Au3": "8 Au at 2.91 Å and 4 Ag at 2.91 Å [cuboctahedron]", "Au4": "2 Pd at 2.87 Å, 8 Au (2 at 2.87 and 6 at 2.91 Å) and 2 Ag at 2.90 Å [cuboctahedron]"}, "lowest_mixture_of_other_formulas": [{"formula": "AgAu3", "space_group": "Pm-3m", "share_of_atoms": 0.667, "formation_energy_eV_per_atom": -0.06, "structure_is_from": "the Materials Project"}, {"formula": "PdAu3", "space_group": "I4/mmm", "share_of_atoms": 0.333, "formation_energy_eV_per_atom": -0.092, "structure_is_from": "the Materials Project"}], "energy_above_that_mixture_meV_per_atom": -2}, "notes_on_the_results": {"notes": ["The relaxed crystal is itself among the listed phases, one from Alexandria.", "No lower state came from starting with parallel spins."]}, "run_times": {"relaxation_and_ground_state": ["The learned potential PET-MAD, first guess at the structure, which DFT may not use (12 atoms): 14 s on 4 vCPUs (AMD EPYC).", "r²SCAN single point, 5 runs (12 atoms): from 13 s (144 k-points, light settings) to 30 s (50 k-points, spin-polarised) on 4 vCPUs (Intel Xeon), summing to 1.9 min.", "r²SCAN relaxation, 2 runs (12 atoms): 12 s (243 k-points, 7 steps) and 13 s (432 k-points, 4 steps) on 16 vCPUs.", "r²SCAN single point with band energies (12 atoms, 256 k-points, bands at 130 k-points): 8 s on 16 vCPUs (AMD EPYC).", "r²SCAN single point with density of states (12 atoms, 147 k-points, 1,176-point k-mesh for the density of states): 8 s on 16 vCPUs (AMD EPYC).", "r²SCAN+SOC single point with density of states (12 atoms, 147 k-points, 1,176-point k-mesh for the density of states): 26 s on 16 vCPUs (AMD EPYC).", "Together these used 26 vCPU-minutes."]}}